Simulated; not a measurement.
{"formula": "Zn4MnSe5", "space_group": "R3m", "property": "magnetic ground state among collinear orders", "method": {"name": "r²SCAN", "program": "dft", "known_error": "On insulators without a U in our tests, it told rightly whether a magnet has a net moment or is an antiferromagnet in 124 of 135, missed measured ordered moments by 0.4 μB on average, and gave an order to 9 of 22 that really have none. Its competing phases and elements may have used any of our builds. Put on one zero, their energies agreed within 0.13 meV per atom in nine of ten, but about one magnetic run in fifty ended in another state."}, "notes": ["The moments are spins alone, and a site's is that within a sphere whose radius is about 0.4 of its atom's shortest bond."], "caution": "Some of these results are doubtful; see the notes after them.", "values": {"magnetic_order": "antiferromagnetic", "kind_of_order_is_decided_in_this_method": true, "net_moment_μB_per_formula_unit": 0.0, "site_moments_μB": {"Mn": [4.22, -4.22]}, "list_of_orders": [{"order": "the ground state's order (spins opposed in 2/3 of the Mn–Mn pairs at 4.03 Å, 1/3 at 6.99 Å and 2/3 at 16.70 Å)", "energy_meV_per_magnetic_atom": -95}, {"order": "spins opposed in 2/3 of the Mn–Mn pairs at 4.03 Å, 2/3 at 6.99 Å and 1/3 at 16.70 Å", "energy_meV_per_magnetic_atom": -92}, {"order": "spins opposed in 2/3 of the Mn–Mn pairs at 4.03 Å, 2/3 at 6.99 Å and 2/3 at 16.70 Å", "energy_meV_per_magnetic_atom": -92}, {"order": "spins opposed in none of the Mn–Mn pairs at 4.03 Å, none at 6.99 Å and all at 16.70 Å", "energy_meV_per_magnetic_atom": -0.1}, {"order": "parallel spins", "energy_meV_per_magnetic_atom": 0}]}, "structure": {"cell": {"a": 4.022, "c": 49.624}, "sites": [["Zn", "3a", 0, 0, 0], ["Zn", "3a", 0, 0, 0.1972], ["Zn", "3a", 0, 0, 0.399], ["Zn", "3a", 0, 0, 0.7981], ["Mn", "3a", 0, 0, 0.5983], ["Se", "3a", 0, 0, 0.1477], ["Se", "3a", 0, 0, 0.3496], ["Se", "3a", 0, 0, 0.5471], ["Se", "3a", 0, 0, 0.7487], ["Se", "3a", 0, 0, 0.9505]], "relaxed_in": "r²SCAN", "starting_structure": "a calculated one from the Alexandria database"}, "ground_state": {"method": "r²SCAN", "program": "dft", "energy_above_hull_meV_per_atom": 6}, "notes_on_the_results": {"notes": ["By their coarse meshes of k-points, the list's energies can be several meV off.", "Spins are opposed in 2/3 of the Mn–Mn pairs at 4.02 Å.", "This is the lowest state found from five collinear starts. The list's distances and energies, per Mn, are from rougher runs with fewer k-points, on the structure relaxed from parallel spins. With the two compared states relaxed and with the full k-points, this state lies 99 meV per Mn below parallel spins.", "By our own fit to the orders' energies, the Mn–Mn pairs at 4.03 Å favour opposed spins, yet this order has 1/3 of them parallel. So a non-collinear order, which this search leaves out, is likely to be lower.", "In its magnetic order, a distortion shifts atoms by up to 0.02 Å, which is averaged out in the structure that is given.", "Without a U, the gap in r²SCAN of a compound with moments on an open d shell can be several times too narrow."]}}